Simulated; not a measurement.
{"formula": "K4RhSbCl12", "space_group": "P4/mmm", "property": "spin–orbit splittings at the band edges", "method": {"name": "r²SCAN with spin–orbit coupling", "program": "dft", "known_error": "In our tests on 11 semiconductors with no atom heavier than tellurium, r²SCAN's split-off energies were typically 5% under the measured ones (in Carrier and Wei, arXiv:cond-mat/0403409), while its gaps are usually too narrow, and its spin splittings have had only one test against measurement (Sakano et al., arXiv:1205.3005)."}, "notes": ["The bands, and so the gap, were made self-consistent with spin–orbit coupling, with no atom moved.", "The crystal has an inversion, which with time reversal keeps every level twofold, so no band's spins are split."], "caution": "The crystal's structure or ground state is in some doubt; see the notes after the results.", "values": {"r²SCAN_gap_without_the_coupling_eV": 0.23, "r²SCAN_gap_with_the_coupling_eV": 0.21, "valence_top_at": "A", "conduction_bottom_at": "Γ", "valence_spin_splitting_meV": 0, "valence_spin_splitting_coefficient_α_eV_Å": 0, "conduction_spin_splitting_meV": 0, "conduction_spin_splitting_coefficient_α_eV_Å": 0}, "structure": {"cell": {"a": 6.865, "c": 9.885}, "sites": [["K", "4i", 0, 0.5, 0.2132], ["Rh", "1a", 0, 0, 0], ["Sb", "1d", 0.5, 0.5, 0.5], ["Cl", "2g", 0, 0, 0.2382], ["Cl", "2h", 0.5, 0.5, 0.2576], ["Cl", "4j", 0.2419, 0.2419, 0], ["Cl", "4k", 0.2545, 0.2545, 0.5]], "relaxed_in": "r²SCAN+rVV10", "starting_structure": "a guess, made by putting other elements into another crystal's structure, and relaxing or resizing it with learned potentials"}, "ground_state": {"method": "r²SCAN+rVV10", "program": "dft", "energy_above_hull_meV_per_atom": 0, "magnetic_order": "none"}, "notes_on_the_results": {"notes": ["Without the coupling, the valence edge at M has three levels within 256 meV. With it, the second pair of levels there lies 269 meV lower than the first, and the third 364 meV lower. The closest fit to one threefold level has a split-off energy of 203 meV, with the reverse of the coupling's sign in p orbitals. That doesn't count as a value, since unrelated levels can fit an energy so far under their spread by chance.", "Without the coupling, the conduction edge isn't a threefold level that lies clear of the other bands, so it gets no split-off energy.", "The remaining notes are on the crystal's structure and ground state.", "In r²SCAN+rVV10, a gap as narrow as this crystal's is often half the real one, or less."]}, "run_times": {"this_property": ["r²SCAN single point, 2 runs (18 atoms): 16 s (36 k-points) and 25 s (96 k-points) on 4 vCPUs (Intel Xeon).", "r²SCAN single point with band energies (18 atoms, 64 k-points, bands at 39 k-points): 6 s on 16 vCPUs (AMD EPYC).", "r²SCAN single point with band energies (18 atoms, 64 k-points, bands at 6 k-points): 28 s on 4 vCPUs (Intel Xeon).", "r²SCAN+SOC single point with band energies (18 atoms, 36 k-points, with a search for the band edges over many further k-points): 29 s on 16 vCPUs (Intel Xeon).", "Together these used 14 vCPU-minutes."]}}